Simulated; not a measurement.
{"formula": "NiAl2Br8", "space_group": "C2/c", "property": "magnetic ground state among collinear orders", "method": {"name": "r²SCAN+U+rVV10 (U = 2.4 eV on Ni)", "program": "dft", "known_error": "On oxides and halides with a U in our tests, it told rightly whether a magnet has a net moment or is an antiferromagnet in 158 of 184, missed measured ordered moments by 0.3 μB on average, and gave an order to 10 of 11 that really have none. Its competing phases and elements may have used any of our builds. Put on one zero, their energies agreed within 0.13 meV per atom in nine of ten, but about one magnetic run in fifty ended in another state."}, "notes": ["The moments are spins alone, and a site's is that within a sphere whose radius is about 0.4 of its atom's shortest bond.", "A label such as Br1 counts that element's sites, in the structure's order.", "In our tests on five chlorides and bromides, the gap in r²SCAN with a U was up to 1.5 eV too narrow."], "caution": "Some of these results are doubtful; see the notes after them.", "values": {"magnetic_order": "antiferromagnetic", "kind_of_order_is_decided_in_this_method": false, "net_moment_μB_per_formula_unit": 0.0, "site_moments_μB": {"Ni": [1.64, -1.64], "Br1": [0.04, -0.04], "Br2": [0.03, -0.03], "Br3": [0.04, -0.04]}, "list_of_orders": [{"order": "spins opposed in none of the Ni–Ni pairs at 6.11 Å and all at 7.75 Å", "energy_meV_per_magnetic_atom": -0.3}, {"order": "the ground state's order (spins opposed in all of the Ni–Ni pairs at 6.11 Å and all at 7.75 Å)", "energy_meV_per_magnetic_atom": -0.3}, {"order": "spins opposed in none of the Ni–Ni pairs at 6.11 Å and half at 7.75 Å", "energy_meV_per_magnetic_atom": -0.2}, {"order": "spins opposed in half of the Ni–Ni pairs at 6.11 Å and all at 7.75 Å", "energy_meV_per_magnetic_atom": -0.2}, {"order": "parallel spins", "energy_meV_per_magnetic_atom": 0}]}, "structure": {"cell": {"a": 17.952, "b": 7.837, "c": 12.22, "beta": 131.64}, "sites": [["Ni", "4e", 0, -0.0019, 0.25], ["Al", "8f", 0.0861, 0.2506, 0.5323], ["Br", "8f", 0.0745, 0.2285, 0.1969], ["Br", "8f", 0.0861, 0.2472, 0.7234], ["Br", "8f", 0.1557, 0.0048, 0.5226], ["Br", "8f", 0.1659, 0.4901, 0.5567]], "relaxed_in": "r²SCAN+U+rVV10 (U = 2.4 eV on Ni)", "starting_structure": "a calculated one from the Alexandria database"}, "ground_state": {"method": "r²SCAN+U+rVV10", "program": "dft", "energy_above_hull_meV_per_atom": 10}, "notes_on_the_results": {"notes": ["By their coarse meshes of k-points, the list's energies can be several meV off.", "The lowest orders that were compared lie within 1 meV per magnetic atom of each other, so in this method the crystal would order only below about 10 K, if at all, unless other pairs of spins couple more strongly.", "The crystal's relaxation moved far from the starting structure.", "The magnetic order is undecided, since the lowest states are too close to rank with confidence. One of them has a net moment of 2.0 μB per formula unit, and the values are for another. Spins are opposed in all of the Ni–Ni pairs at 6.11 Å and in all at 7.75 Å. The spins form alternating (001) layers, 4.6 Å apart. With its spins parallel, the net moment is 2.00 μB per formula unit, which counts the spin outside the spheres too.", "This is the lowest state found from 15 collinear starts. The list's distances and energies, per Ni, are from rougher runs with fewer k-points, on the structure relaxed from parallel spins. With the full k-points, and relaxed only where that promised a gain, this state lies 0.3 meV per Ni below parallel spins. Relaxing this order promised next to no gain, so its structure is the one to which the parallel start relaxed. In the rougher runs, an opposed order at −0.2 meV per Ni has a gap in r²SCAN+U+rVV10 that is 0.07 eV wider than parallel spins'. The list leaves out further states, from −0.2 up."]}}